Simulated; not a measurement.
{"step": "Co(tmeda)Cl2* → Co(CH3N(CH3)CH2CHN(CH3)CH3)Cl2* + H*", "abbreviations": {"tmeda": "tetramethylethylenediamine, C6H16N2"}, "face": "CoSi₂(111)", "about": "Part of a network of reactions for the thermal atomic layer deposition of CoSi2 on itself. The slab was cut from the crystal at rev-vdW-DF2's lattice (a = 5.349 Å), and is 10.7 Å thick, with its lowest 50% of atoms held and Si outermost. In rev-vdW-DF2 it had the lowest surface energy of 18 endings of 9 low-index faces that aren't polar, each in its smallest cell, at chemical potentials midway between those of the film's equilibria with its two neighbouring solids. In rev-vdW-DF2's tests of this slab with Cl, CO and an adatom, a finer k-mesh than the energies' moved an energy of adsorption by up to 0.02 eV (1.6%), a wider cell (where the site was the same) by 0.01 eV (1.2%), and more held layers by 0.09 eV (7.5%), where the percentages are of those energies' mean size.", "method": "Plane-wave PAW DFT in our DFT code. rev-vdW-DF2 made the structures and vibrations, from starts that learned potentials proposed, and r²SCAN+rVV10, optB88-vdW and RPBE are single points on those structures. optB88-vdW is close kin to rev-vdW-DF2, so their agreement shows little, and RPBE has no dispersion, so it binds large fragments too weakly. A star marks what is adsorbed. Each fragment is alone in its cell on a clean face, where a film that grows is crowded and rough. Energies are electronic, with no zero-point energy unless they say so. The slab is Co48Si96, with its lowest 72 atoms held, in a cell of 1.49 nm² by 30 Å, with a dipole correction. Its k-mesh is 2×2 shifted for structures and 3×3 shifted for energies, which are extrapolated from a Gaussian smearing of 0.2 eV. Each energy had a search for lower electronic states. rev-vdW-DF2's also tested for a magnet, and the other methods have spin only where it found one. Wavenumbers are with the slab held still, so by the reduced mass the stretch of a bond to one of its atoms is too low, by up to about half where that atom is much the lighter. Reactants and products are each at their lowest found, and apart, from runs that aren't among those timed here. For a metal complex that any cycle doses, a whole silane, H2, O2, O3 and N2O, that is only among the forms in which it lands from the gas. Free molecules and solids were relaxed in rev-vdW-DF2 too, in cells and meshes of their own, and each method has one cutoff for them and the slab. Atoms count as bonded within 1.22 times the sum of their covalent radii plus 0.1 Å, and hollows of different stacking aren't told apart.", "search": "The learned potential PET-MAD began 18 scans and 40 guesses with the bonds half made, and refined the lowest, which it also tried at 24 other places. Another learned potential climbed from 32 copies of the lowest tops. A second search began from a low pose of Co(tmeda)Cl2* that DFT had relaxed, and DFT also tried pulling that apart. DFT tried 5 of the lowest paths, and a lower one may exist. Moves between sites and conformers are taken to be faster than the step. One calculator jumped between all these structures, which is the likely cause of any warning on its trajectory's energy.", "known_errors": ["Against 15 barriers of small molecules on Ru, Rh, Ir and NiAl, derived from measurements (three are those of functionals that match molecular beams, one of them RPBE), the mean absolute error was 0.41 eV (46% of the mean size) in rev-vdW-DF2, 0.50 (55%) in r²SCAN+rVV10, 0.35 (39%) in optB88-vdW and 0.16 (18%) in RPBE. On average rev-vdW-DF2 put the 7 from the gas 0.56 eV (77%) too low, the 5 splittings on the surface 0.29 eV (31%) too low and the 3 recombinations 0.28 eV (22%) too high. In rev-vdW-DF2, 29 differences between them of over 0.2 eV (0.87 on average) were 58% off, and 86% had the right sign. So rev-vdW-DF2 missed our pass mark (0.2 eV and 25%, with differences under 50% off and 85% right in sign). RPBE met it. Trends between faces are barely tested. No measured case had a halogen, a precursor or a large ligand, or was on Mo or a silicide.", "In all 26 whole reactions that were checked against tabulated enthalpies (of metal halides, carbonyls and RuO₄), all four methods put the way from the gaseous precursor to the film too far uphill, by a mean 1.6 to 1.9 eV a molecule (47% to 57% of the mean size). Their spread doesn't show this error, and how it's shared among the steps is unknown.", "A random 162 steps were searched again on PET-MAD alone, about three times as hard and from another seed. In rev-vdW-DF2 its top was over 0.1 eV lower (about 14% of a typical barrier) in 24, and that much higher in 11. Only 10 of the lower ones were converged saddles that lead to the products, and those were at most 0.5 eV lower.", "As a test of the program alone, VASP made r²SCAN+rVV10 single points on the same structures for 1099 steps of smaller fragments without spin. Its barriers differed from our DFT code's by a mean 0.004 eV (0.6% of their mean size), and by at most 0.03."], "outcome": "On the lowest proposed path DFT couldn't converge this step's saddle, so the barrier is only an estimate, which may be too high or too low. The top is no stationary point: DFT relaxed it with its reacting coordinates held where PET-MAD's path was highest, and with springs on any other bond within the adsorbate that was about to part. ", "reaction_energy_eV": {"rev-vdW-DF2": -0.25, "r²SCAN+rVV10": 0.13, "optB88-vdW": -0.04, "RPBE": 0.11, "range": "0.38 eV, 287% of their mean size (0.38 eV without RPBE)", "signs": "differ"}, "in_rev-vdW-DF2": {"apart": {"Co(tmeda)Cl2*": "Co to 1 Co and 2 Si; N to 1 Si; Cl to 1 Si (×2)", "Co(CH3N(CH3)CH2CHN(CH3)CH3)Cl2*": "Co to 3 Co and 4 Si; C to 1 Si; N to 1 Si; Cl to 1 Si (×2)", "H*": "H to 1 Co and 1 Si"}, "at_the_top": {"bonds_to_the_slab_Å": {"Co1–Si(s)": [2.33, 2.69], "Co1–Co(s)": [2.54], "N6–Si(s)": [2.31], "Cl26–Si(s)": [2.28], "Cl27–Si(s)": [2.27]}, "own_bonds_Å": {"C2–N6": 1.48, "N6–C7": 1.48, "N6–C11": 1.48, "Co1–C14": 1.93, "C11–C14": 1.52, "Co1–H16": 1.47, "Co1–N17": 2.0, "C14–N17": 1.42, "N17–C18": 1.47, "N17–C22": 1.48, "Co1–Cl26": 2.31, "Co1–Cl27": 2.53}, "bader_charge_e": -0.8, "bader_charges_e": {"Co1": 0.36, "C2": 0.28, "N6": -1.0, "C7": 0.28, "C11": 0.3, "C14": 0.27, "N17": -1.01, "C18": 0.31, "C22": 0.31, "Cl26": -0.65, "Cl27": -0.69}, "work_function_eV": {"clean": 5.15, "with_it": 3.54}, "d_band_centre_of_the_bonded_atoms_when_clean_eV": -1.25, "largest_move_of_a_slab_atom_Å": 0.14, "wavenumbers_cm-1": "137i 55 64 71 77 98 108 117 134 145 155 177 184 196 199 212 219 228 246 260 276 286 311 335 353 424 434 439 490 526 589 665 808 842 936 973 1000 1007 1020 1051 1072 1080 1106 1138 1142 1151 1190 1223 1269 1299 1318 1375 1386 1394 1406 1416 1418 1421 1426 1432 1439 1441 1448 1450 1460 1991 2861 2901 2906 2915 2921 2980 2990 2994 2997 3010 3013 3028 3031 3047 3068", "structure_Å": "Co1 0.00 0.00 1.71; C2 4.84 1.41 2.75; H3 4.95 1.50 3.85; H4 5.83 1.25 2.31; H5 4.42 2.34 2.35; N6 3.96 0.28 2.41; C7 4.61 -0.98 2.83; H8 3.99 -1.84 2.55; H9 5.57 -1.07 2.31; H10 4.77 -0.98 3.92; C11 2.67 0.49 3.11; H12 2.35 1.53 2.92; H13 2.85 0.38 4.20; C14 1.61 -0.50 2.65; H15 2.05 -1.42 2.25; H16 1.35 0.29 1.21; N17 0.50 -0.76 3.49; C18 0.25 0.05 4.69; H19 0.51 1.09 4.50; H20 0.83 -0.35 5.54; H21 -0.82 -0.01 4.93; C22 0.11 -2.18 3.68; H23 -0.97 -2.23 3.86; H24 0.34 -2.75 2.77; H25 0.65 -2.60 4.54; Cl26 -2.26 -0.10 2.16; Cl27 -0.01 2.45 2.32; Co(s) -0.59 0.32 -0.74; Si(s) 0.46 -1.56 0.05; Si(s) 0.51 2.12 0.13; Si(s) 3.75 0.27 0.11; Si(s) -2.78 0.26 -0.03"}}, "notes": ["Whatever has over nine atoms other than H is in a wider cell than the rest. Each energy is taken against its own cell's clean slab.", "Another path has a saddle in rev-vdW-DF2, at +2.32 eV from this top."], "doubts": ["Some of these results are doubtful; see the notes after them."], "notes_on_the_results": {"doubts": ["Co(CH3N(CH3)CH2CHN(CH3)CH3)Cl2* is 0.41 eV higher in rev-vdW-DF2 in the lowest pose found with no bond past the usual limit."]}, "run_times": ["a search for a fragment's poses with the learned potential PET-MAD (171 atoms): 2,163 s on 16 vCPUs (Intel Xeon).", "a search for a step's saddles with the learned potential PET-MAD, 2 runs (171 atoms): 2,439 to 5,606 s each on 16 vCPUs (AMD EPYC).", "rev-vdW-DF2 search for a saddle and its ends in our DFT code, with the learned potential PET-MAD choosing the steps, 5 runs (171 atoms): 3,027 to 15,543 s each on 16 vCPUs (AMD EPYC, Intel Xeon).", "rev-vdW-DF2 relaxation of a slab in our DFT code (144 atoms): 66 s on 16 vCPUs (AMD EPYC).", "rev-vdW-DF2 single point on a slab in our DFT code, with a search for lower electronic states, 3 runs (144 to 171 atoms): 41 to 1,004 s each on 16 vCPUs (AMD EPYC, Intel Xeon).", "r²SCAN+rVV10 single point on a slab in our DFT code, with a search for lower electronic states, 2 runs (144 to 171 atoms): 256 to 529 s each on 16 vCPUs (AMD EPYC, Intel Xeon).", "optB88-vdW single point on a slab in our DFT code, with a search for lower electronic states, 2 runs (144 to 171 atoms): 76 to 224 s each on 16 vCPUs (AMD EPYC, Intel Xeon).", "RPBE single point on a slab in our DFT code, with a search for lower electronic states, 2 runs (144 to 171 atoms): 65 to 111 s each on 16 vCPUs (AMD EPYC, Intel Xeon).", "searches for saddles and their ends with a learned potential, and not DFT (171 atoms): 15 s on one shared H100.", "rev-vdW-DF2 relaxation of a held top in our DFT code, with the learned potential PET-MAD choosing the steps (171 atoms): 191 s on 16 vCPUs (AMD EPYC).", "rev-vdW-DF2 force constants of an adsorbate by finite differences in our DFT code, 5 runs (171 atoms): 1,233 to 3,446 s each on 16 vCPUs (Intel Xeon)."]}